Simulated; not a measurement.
{"formula": "BiPt2Te3", "space_group": "P-3m1", "property": "Bader charges", "method": {"name": "r²SCAN+rVV10, with Bader's analysis of the density", "program": "our DFT code", "known_error": "In our tests on over 100 crystals, our DFT code's and VASP's mean charges of an element differed by 0.01 e in the median, and by about 0.3 e at most, in perchlorates, where our DFT code's match a calculation with all the electrons."}, "notes": ["Sites are numbered by element in the order of the structure's list, and are given only where an element's atoms differ by 0.05 e or more.", "A Bader charge is not an oxidation state: in a salt it's usually smaller, and in an alloy it also counts how the atoms share the space.", "Our own script averages the atoms' charges, and gives any maximum of the density on a bond between two like atoms of a non-metal or metalloid to those atoms.", "Electrons between the atoms, as in an electride, count as an atom's unless the density has a maximum there.", "The values leave out spin–orbit coupling."], "structure": {"cell": {"a": 8.132, "c": 5.318}, "sites": [["Bi", "2d", "1/3", "2/3", 0.2927], ["Pt", "1a", 0, 0, 0], ["Pt", "3e", 0.5, 0, 0], ["Te", "6i", 0.1708, 0.8292, 0.7532]], "relaxed_in": "r²SCAN+rVV10", "starting_structure": "a calculated one from the Alexandria database"}, "values": {"mean_charges_e": {"Bi": 0.57, "Pt": -0.56, "Te": 0.18}, "charges_of_unlike_sites_e": {"Pt1": -0.42, "Pt2": -0.6}, "mean_basin_volumes_Å3": {"Bi": 26.2, "Pt": 21.9, "Te": 27.4}}, "ground_state": {"method": "r²SCAN+rVV10", "program": "our DFT code", "energy_above_hull_meV_per_atom": 4, "magnetic_order": "none"}, "run_times": {"this_property": ["Our DFT code, r²SCAN+rVV10 single point with Bader charges (12 atoms, 288 k-points): 16 s on 16 vCPUs (AMD EPYC)."]}}